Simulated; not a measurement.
{"material": "amorphous SiO₂/largely crystalline HfO₂ with an oxide layer of 50% Ba and 50% Y, at 3.6×10¹⁴ cations/cm²", "family": "thinner and thicker dipole layers between amorphous silica and largely crystalline hafnia", "design": {"dopant": "Y", "codopant": "Ba", "share": 50, "cations": 4}, "added_cations_1e14_per_cm2": {"Ba": 1.81, "Y": 1.81}, "method": "Learned potentials made this structure. NEP89 quenched the two films, and PET-MAD relaxed them, and then, with every mass set to 25 u, melted the middle of the stack at 5000 K, held it at 3200 K for 4.5 ps, cooled it to 1400 K in 9 ps and then to 100 K, and relaxed it. r²SCAN at 500 eV (PAW, Γ point, dipole correction) then relaxed it for up to 12 steps, towards 0.12 eV/Å. Atoms tagged 0 stayed where the potentials put them, and those tagged 2 moved as one body. The undoped stacks' and crystalline oxides' values were calculated beforehand in the DFT code, with the same PAW files. A threshold shift is the vacuum step of a blank, which is the same stack with a layer of HfO₂, less this stack's. The blank's layer has as many cations as this one. What HSE06 adds to the blank is taken from a blank with eight. No cell was tested for whether bonds still join the silica to the hafnia.", "check_against_measurements": "At this dose the method failed its check. With La, Al and Y, mean shifts from the blank were 0.165 V off, where predicting no shift gives 0.166, though the three came out in the measured order. From the stack with no layer, which wasn't the check's zero, they were 0.05 V off. The measured values were interpolated or scaled from other doses, and the other elements and quantities are unchecked at this one. No measured shift was compared for Ba. Measured with Y alone, in other stacks: −0.14 V for 0.1 nm of its oxide, and −0.22 V for 0.7 nm (Zheng et al., IEEE Transactions on Electron Devices, 2022).", "limits": "There is no silicon channel, gate metal or fixed charge, and the layer was put at the interface by hand. The potentials have no explicit long-range electrostatics. PET-MAD's energies favour large dipoles more than r²SCAN's do, so it probably exaggerates differences between layers. The slab's free faces can set its gap. The melt's height is fixed by an assumed volume for each oxide, which the added thickness mostly repeats.", "note": "This is one small glass. Its step scatters from glass to glass by 0.6 to 1.2 V, depending on the layer, so only the mean of many is a prediction. A state's shares are as the DFT code divides it among the atoms, and another division would give other shares.", "zero_of_the_shifts": "The blank only adds HfO₂ to HfO₂, which should shift nothing, yet its vacuum step lies 0.21 ± 0.05 V from that of the stack with no layer, for an unknown cause. So the zero of these shifts is unsure by about that much, and those from the blank were mostly more negative than the measured ones.", "threshold_shift_of_all_cells_V": {"mean": -0.535, "standard_error": 0.074, "cells": 128, "mean_from_the_stack_with_no_layer": -0.322}, "r2SCAN": {"vacuum_step_hafnia_less_silica_eV": -0.884, "slab_gap_eV": 4.324, "highest_filled_state_shares": {"Si": 0.0, "O": 0.95, "Hf": 0.05, "Ba": 0.0, "Y": 0.01}, "lowest_empty_state_shares": {"Si": 0.01, "O": 0.51, "Hf": 0.42, "Ba": 0.03, "Y": 0.02}, "threshold_shift_V": -0.937, "largest_force_left_eV_per_angstrom": 0.112, "dopants": {"Ba": {"effective_coordination_number": 4.97, "oxygen_bond_angstrom": 2.677, "share_of_its_oxygens_on_Si": 0.45, "share_of_its_oxygens_on_Hf": 0.64}, "Y": {"effective_coordination_number": 5.74, "oxygen_bond_angstrom": 2.28, "share_of_its_oxygens_on_Si": 0.23, "share_of_its_oxygens_on_Hf": 0.85}}, "Si_O_Si_bridges": 43, "oxygens_on_one_Si": 10, "O_O_bonds": 0}, "structure_from_the_learned_potentials": {"cell_angstrom": [10.5, 10.5, 28.0], "elements": "Si Si Si O O O O O Si O O O O O O O O O Si O Si O O O Si O O O O O Si O Si O O Si Si O Si Si Si O O O Si O O O Si O O Si O Si Si O O O O O O O O Si O O O Si Si O Si Si Hf O O Hf Hf O Hf O O O O O O Hf O Hf O Hf Hf O O Hf Hf O O O O Hf O O Hf O O O O Hf Hf Hf O Hf O O O O O Hf O O O O O Hf O Hf Hf O Hf O O O Hf O Hf O O O O O Hf O O O O Ba Y Ba O O O Y O", "tags": "101000110010010110110100101010110101100011110110011011010001100101011000122122212221121222221212122211121121112211112121112121221111222221211121111111111", "positions_angstrom": [[4.505, 9.164, 12.56], [5.356, 6.507, 5.967], [5.637, 1.45, 9.207], [4.18, 5.397, 5.806], [1.628, 4.806, 5.734], [1.114, 8.47, 7.901], [5.3, 2.096, 10.647], [4.146, 5.264, 13.092], [8.049, 5.33, 6.178], [6.78, 2.412, 8.631], [6.315, 3.964, 18.39], [6.089, 2.103, 6.114], [2.906, 4.525, 8.03], [3.013, 4.419, 15.317], [0.042, 10.028, 6.102], [7.385, 3.709, 11.471], [4.826, 7.571, 12.429], [6.75, 5.894, 5.373], [2.972, 5.55, 9.297], [8.014, 9.321, 10.909], [1.043, 8.726, 6.308], [5.678, 8.078, 9.804], [2.514, 9.02, 5.749], [9.442, 9.755, 8.435], [10.452, 1.75, 9.605], [4.476, 9.098, 7.653], [5.727, 9.872, 11.824], [7.927, 3.803, 6.687], [3.222, 9.531, 11.622], [8.487, 1.21, 6.884], [8.759, 3.905, 10.645], [9.909, 0.666, 10.707], [0.017, 8.71, 9.058], [10.111, 4.134, 11.598], [3.513, 2.834, 6.093], [2.827, 5.926, 15.966], [8.694, 0.122, 11.69], [0.571, 7.324, 5.648], [4.574, 1.642, 6.466], [4.758, 7.742, 8.487], [6.398, 2.422, 11.838], [4.243, 9.626, 14.106], [6.302, 10.499, 9.338], [9.188, 10.237, 13.153], [0.358, 5.767, 6.087], [9.21, 2.787, 9.563], [0.931, 8.977, 10.388], [5.62, 6.753, 7.549], [9.351, 6.058, 8.613], [1.249, 2.489, 10.221], [8.63, 5.217, 9.762], [4.083, 9.208, 6.072], [4.109, 5.536, 10.496], [1.177, 3.859, 11.076], [9.804, 0.37, 7.306], [9.716, 7.382, 9.432], [4.896, 7.964, 5.347], [0.142, 5.61, 7.708], [4.504, 1.344, 8.071], [7.552, 1.276, 11.87], [2.046, 3.721, 12.407], [0.369, 1.413, 8.01], [4.37, 0.25, 5.648], [3.896, 6.319, 11.943], [9.456, 5.36, 5.352], [1.602, 5.112, 10.113], [3.315, 7.041, 8.653], [1.866, 8.646, 11.665], [6.451, 9.368, 10.457], [8.207, 6.273, 7.499], [3.06, 4.377, 6.406], [7.349, 2.369, 7.095], [3.587, 3.389, 13.643], [9.877, 5.105, 22.596], [6.381, 7.912, 22.652], [8.354, 4.851, 18.43], [1.131, 9.063, 22.221], [9.879, 10.355, 22.598], [8.128, 3.812, 22.225], [5.448, 2.65, 13.124], [1.129, 7.593, 20.83], [1.128, 5.068, 20.638], [2.878, 5.105, 22.592], [1.364, 5.812, 16.823], [2.814, 8.822, 18.983], [2.879, 1.229, 21.122], [6.281, 0.928, 18.98], [8.131, 9.062, 22.225], [6.376, 2.662, 22.653], [6.378, 1.226, 21.127], [1.129, 3.813, 22.22], [8.127, 2.341, 20.839], [5.648, 9.288, 17.286], [2.88, 6.479, 21.122], [9.914, 2.029, 17.205], [4.638, 10.318, 20.64], [1.106, 8.746, 16.921], [2.88, 7.915, 22.648], [4.634, 5.069, 20.64], [4.63, 3.812, 22.222], [2.803, 1.024, 18.814], [3.36, 3.722, 18.058], [10.015, 7.406, 17.177], [8.13, 7.592, 20.836], [6.384, 6.406, 18.974], [4.23, 6.188, 16.776], [8.128, 5.066, 20.642], [3.032, 2.142, 16.723], [6.61, 2.222, 17.493], [5.503, 10.396, 15.627], [4.632, 7.593, 20.834], [9.877, 1.226, 21.125], [9.931, 0.833, 18.795], [1.186, 2.877, 17.043], [5.152, 1.932, 16.228], [10.287, 0.521, 15.884], [8.128, 10.316, 20.642], [8.893, 9.726, 15.073], [6.378, 5.103, 22.599], [9.918, 8.704, 18.837], [9.94, 7.984, 15.03], [3.459, 0.001, 16.59], [1.128, 10.318, 20.638], [1.057, 9.772, 18.629], [9.882, 7.914, 22.648], [4.196, 10.028, 18.568], [4.633, 9.063, 22.223], [1.127, 2.342, 20.831], [1.34, 4.628, 18.51], [8.292, 3.195, 16.961], [2.847, 1.884, 14.757], [9.997, 3.642, 18.718], [6.38, 6.476, 21.126], [4.63, 2.343, 20.833], [9.878, 6.478, 21.124], [6.38, 10.353, 22.601], [2.88, 10.355, 22.591], [6.895, 9.392, 14.666], [2.877, 2.665, 22.646], [8.37, 8.545, 16.818], [4.674, 5.293, 18.564], [2.827, 6.008, 19.11], [9.88, 2.664, 22.65], [10.028, 6.136, 18.912], [1.165, 8.845, 13.077], [0.474, 6.268, 13.556], [7.92, 9.769, 18.469], [6.523, 6.999, 15.755], [2.393, 7.048, 11.737], [8.611, 5.887, 16.773], [7.601, 0.635, 16.578], [2.02, 9.326, 15.049], [2.557, 7.144, 14.943]]}, "structure_after_r2SCAN": {"cell_angstrom": [10.5, 10.5, 28.0], "elements": "Si Si Si O O O O O Si O O O O O O O O O Si O Si O O O Si O O O O O Si O Si O O Si Si O Si Si Si O O O Si O O O Si O O Si O Si Si O O O O O O O O Si O O O Si Si O Si Si Hf O O Hf Hf O Hf O O O O O O Hf O Hf O Hf Hf O O Hf Hf O O O O Hf O O Hf O O O O Hf Hf Hf O Hf O O O O O Hf O O O O O Hf O Hf Hf O Hf O O O Hf O Hf O O O O O Hf O O O O Ba Y Ba O O O Y O", "tags": "101000110010010110110100101010110101100011110110011011010001100101011000122122212221121222221212122211121121112211112121112121221111222221211121111111111", "positions_angstrom": [[4.466, 9.048, 12.43], [5.356, 6.507, 5.967], [5.642, 1.446, 9.208], [4.18, 5.397, 5.806], [1.628, 4.806, 5.734], [1.114, 8.47, 7.901], [5.305, 2.093, 10.65], [4.228, 5.19, 13.063], [8.049, 5.33, 6.178], [6.78, 2.412, 8.631], [6.252, 3.802, 18.284], [6.089, 2.103, 6.114], [2.906, 4.525, 8.03], [3.02, 4.214, 15.252], [0.042, 10.028, 6.102], [7.4, 3.706, 11.46], [4.87, 7.481, 12.303], [6.75, 5.894, 5.373], [2.959, 5.546, 9.288], [8.034, 9.307, 10.96], [1.043, 8.726, 6.308], [5.71, 8.084, 9.778], [2.514, 9.02, 5.749], [9.442, 9.755, 8.435], [10.466, 1.732, 9.606], [4.476, 9.098, 7.653], [5.707, 9.838, 11.816], [7.927, 3.803, 6.687], [3.223, 9.425, 11.46], [8.487, 1.21, 6.884], [8.769, 3.881, 10.622], [9.94, 0.649, 10.716], [0.017, 8.71, 9.058], [10.118, 4.099, 11.572], [3.513, 2.834, 6.093], [2.77, 5.761, 15.83], [8.731, 0.12, 11.715], [0.571, 7.324, 5.648], [4.574, 1.642, 6.466], [4.758, 7.742, 8.487], [6.432, 2.406, 11.82], [4.081, 9.403, 13.966], [6.336, 10.509, 9.351], [9.234, 10.322, 13.2], [0.358, 5.767, 6.087], [9.214, 2.758, 9.549], [0.924, 8.948, 10.365], [5.62, 6.753, 7.549], [9.351, 6.058, 8.613], [1.266, 2.478, 10.2], [8.643, 5.201, 9.754], [4.083, 9.208, 6.072], [4.104, 5.455, 10.462], [1.183, 3.851, 11.043], [9.804, 0.37, 7.306], [9.693, 7.392, 9.416], [4.896, 7.964, 5.347], [0.142, 5.61, 7.708], [4.504, 1.344, 8.071], [7.574, 1.26, 11.822], [2.06, 3.725, 12.364], [0.369, 1.413, 8.01], [4.37, 0.25, 5.648], [3.906, 6.228, 11.915], [9.456, 5.36, 5.352], [1.572, 5.113, 10.079], [3.315, 7.041, 8.653], [1.866, 8.556, 11.607], [6.48, 9.364, 10.46], [8.207, 6.273, 7.499], [3.06, 4.377, 6.406], [7.349, 2.369, 7.095], [3.625, 3.307, 13.544], [9.866, 4.988, 22.458], [6.37, 7.795, 22.514], [8.29, 4.801, 18.269], [1.12, 8.946, 22.083], [9.868, 10.238, 22.459], [8.117, 3.696, 22.087], [5.532, 2.603, 13.135], [1.118, 7.476, 20.692], [1.116, 4.952, 20.5], [2.867, 4.988, 22.454], [1.323, 5.618, 16.678], [2.846, 8.826, 18.899], [2.868, 1.113, 20.984], [6.273, 0.81, 18.834], [8.12, 8.945, 22.087], [6.365, 2.546, 22.514], [6.367, 1.109, 20.989], [1.117, 3.696, 22.082], [8.116, 2.225, 20.701], [5.567, 9.347, 17.02], [2.869, 6.362, 20.984], [9.856, 1.939, 17.196], [4.626, 10.202, 20.501], [1.244, 8.38, 16.952], [2.869, 7.798, 22.509], [4.623, 4.953, 20.502], [4.618, 3.696, 22.084], [2.797, 0.988, 18.668], [3.303, 3.623, 17.952], [9.996, 7.331, 17.108], [8.119, 7.475, 20.698], [6.391, 6.261, 18.779], [4.179, 6.054, 16.624], [8.117, 4.949, 20.504], [2.951, 2.09, 16.584], [6.652, 2.122, 17.374], [5.18, 10.406, 15.352], [4.62, 7.477, 20.696], [9.866, 1.11, 20.987], [9.957, 0.786, 18.795], [1.133, 2.782, 16.849], [5.178, 1.822, 16.144], [10.592, 0.241, 16.074], [8.117, 10.2, 20.504], [8.905, 9.785, 15.131], [6.367, 4.986, 22.461], [9.924, 8.671, 18.678], [10.037, 8.086, 14.997], [3.28, -0.074, 16.471], [1.116, 10.202, 20.5], [1.087, 9.738, 18.417], [9.871, 7.798, 22.51], [4.206, 10.018, 18.421], [4.622, 8.946, 22.085], [1.116, 2.225, 20.693], [1.326, 4.503, 18.388], [8.271, 3.204, 16.846], [3.048, 1.701, 14.579], [9.97, 3.548, 18.589], [6.369, 6.36, 20.988], [4.618, 2.227, 20.695], [9.867, 6.361, 20.986], [6.368, 10.236, 22.463], [2.869, 10.239, 22.453], [6.869, 9.673, 14.662], [2.866, 2.548, 22.508], [8.316, 8.486, 16.689], [4.634, 5.168, 18.429], [2.808, 5.911, 18.964], [9.868, 2.548, 22.512], [9.972, 6.049, 18.787], [1.124, 8.758, 12.982], [0.328, 6.241, 13.474], [7.974, 9.724, 18.379], [6.425, 7.065, 15.694], [2.41, 6.966, 11.708], [8.561, 5.861, 16.62], [8.083, 0.71, 16.684], [1.813, 9.155, 15.034], [2.451, 6.922, 14.764]]}, "run_times": ["melt and quench of 2 cells with the learned potential PET-MAD, 64 runs (153 atoms): 1,870 to 5,090 s each on 4 vCPUs (AMD EPYC, Intel Xeon).", "r²SCAN relaxation, 128 runs (153 atoms): 103 to 1,250 s each on 16 vCPUs (AMD EPYC, Intel Xeon).", "HSE06 single point, 4 runs (153 atoms): 381 to 768 s each on 16 vCPUs (AMD EPYC, Intel Xeon)."]}